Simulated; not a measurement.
{"property": "adsorption energy", "adsorbate": "CF3COOH", "adsorbate_name": "trifluoroacetic acid", "adsorbate_formula": "C2HF3O2", "surface": "Ir(111), with a quarter layer of O in fcc hollows (2×2)", "series": ["Adsorption of the carboxylic acids, RCOOH, on Ir(111), with a quarter layer of O in fcc hollows (2×2), changing the group R", "Adsorption of CF3COOH on metals with adsorbed O, changing the metal, with its usual cover of O"], "definition": "The energy of the slab with one adsorbate, less those of the relaxed clean slab and the free adsorbate, so that a negative one means binding. It has no zero-point, thermal or spin–orbit term.", "method": "Plane-wave PAW DFT, with a dipole correction and Gaussian smearing of 0.2 eV, extrapolated to none. r²SCAN+rVV10 relaxed the slabs at a cutoff of 570 eV with a shifted 2×2 mesh, and their energies are single points with a shifted 3×3 mesh. rev-vdW-DF2 and vdW-DF2 each relaxed the lowest structure and its references again, with no search of its own (so a looser form may be lower in it) and with the slab scaled to its own lattice, at 510 eV (570 for vdW-DF2). The free adsorbate is in a box, at Γ with 0.01 eV of smearing. The DFT code's cutoffs are the middle of a smooth edge, and its single points have its search for lower electronic states. The slab's runs have no spin.", "slab": "The slab was cut from the bulk crystal, with 4 atomic layers. The lowest 2 are held at the bulk's places. Its cell has 64 Ir and 4 O, and one adsorbate on one side, which is 0.98 per nm².", "search": "The learned potential PET-MAD with D3 and another learned potential proposed poses from 240 starts and 48 further moves. DFT took a few steps in 11 trials, and went on to relax 6. The search was for the whole molecule, and didn't look for its reactions, whose products may lie much lower. Starts were put in contact, so a barrier may lie between the gas and a structure here.", "known_errors": "This sort of face wasn't checked against measurements. On others r²SCAN+rVV10 mostly bound small adsorbates too strongly, with mean errors of 23% for atoms, radicals and CO on bare metals, 31% for other molecules there and 41% on bare conducting compounds. Against the RPA on its own structures, on Cu, Ru, Mo and TiN, r²SCAN+rVV10 bound molecules more strongly by 0.42 eV on average (44%, in 38 cases), and atoms and radicals by 0.45 eV (12%, in 17). rev-vdW-DF2 did so by 21% and 13%. In 70 random cases, two searches that were at least as thorough as this one differed by over 0.05 eV in five (by up to 1.2 eV, or about 50%), and in a sixth only one of them found a minimum with the molecule whole. So a lower structure is missed in a few per cent or more. In 25 cases, 1.3 to 2 times the area moved the energy by 0.02 eV on average (1%), and 0.19 at most. On ten metallic faces two more held layers moved CO's and O's energies by 0.06 eV on average (2%), and by 0.13 at most. ", "adsorption_energy_eV": {"r²SCAN+rVV10": -1.2, "rev-vdW-DF2": null, "vdW-DF2": null}, "why_null": {"rev-vdW-DF2": "It didn't keep this form in that functional. It is split into OH (bonded to the surface's Ir) and C2F3O (bonded to the surface's Ir and O). Within the adsorbate 1 C–O bond opened. Within the slab 2 Ir–O bonds opened.", "vdW-DF2": "It didn't keep this form in that functional. It is split into OH (bonded to the surface's Ir) and C2F3O (bonded to the surface's Ir and O). Within the adsorbate 1 C–O bond opened. Within the slab 2 Ir–O bonds opened."}, "lower_product_from_another_start": {"about": "So in r²SCAN+rVV10 the whole adsorbate is at best metastable. The barrier to this wasn't calculated and may be high, and other products may lie lower.", "binding": "It is split into C2F3O2 (bonded to the surface's Ir) and H (bonded to the surface's O). Within the adsorbate 1 O–H bond opened. Within the slab 2 Ir–O bonds opened and 1 Ir–O bond formed.", "energy_from_the_same_zero_eV": {"r²SCAN+rVV10": -1.54, "rev-vdW-DF2": -1.25, "vdW-DF2": -0.77}}, "in_r²SCAN+rVV10": {"geometry": {"about": "A bond here is a distance within 0.4 Å of the sum of two covalent radii, or 0.3 Å with H.", "binding": "1 of its C is bonded to 1 O of the surface; 2 of its O are each bonded to 1 Ir of the surface. Within the slab 2 Ir–O bonds opened.", "bonds_to_the_surface": {"adsorbate C (which had bonds to 1 C and 2 O) to surface O (which had bonds to 3 Ir)": {"ang": [1.32], "bond_index_ICOBI": [1.15]}, "adsorbate O (which had bonds to 1 C) to surface Ir": {"ang": [2.02], "bond_index_ICOBI": [0.43]}, "adsorbate O (which had bonds to 1 C and 1 H) to surface Ir (which had 1 O among its neighbours)": {"ang": [2.12], "bond_index_ICOBI": [0.34]}}, "height_of_its_lowest_O_over_the_outermost_O_ang": 0.55, "its_most_changed_bonds_free_and_adsorbed_ang": {"C–O": [[1.335, 1.635], [1.194, 1.325]], "C–F": [[1.34, 1.33], [1.34, 1.346], [1.326, 1.331]], "C–C": [[1.545, 1.55]]}, "largest_move_in_the_slab_but_for_H_ang": {"O": 1.69}, "shortest_distance_to_its_periodic_images_ang": 8.1}, "parts_of_the_energy_eV": {"straining_the_slab": 2.16, "straining_the_adsorbate": 3.66, "joining_the_two_in_those_shapes": -7.02}, "rVV10's_term_within_the_whole_eV": -0.45, "bader_charges_e": {"net_on_the_adsorbate's_atoms": 0.15, "at_its_closest_bonds_before_and_after": {"adsorbate C (which had bonds to 1 C and 2 O)": [1.75, 1.67], "surface O (which had bonds to 3 Ir)": [-0.83, -1.09], "adsorbate O (which had bonds to 1 C)": [-1.18, -1.09], "surface Ir": [-0.06, 0.26]}}, "dipole_of_the_free_adsorbate_debye": 2.21, "work_function_clean_and_covered_eV": [5.76, 6.09], "d_band_centre_of_the_clean_site_from_the_fermi_level_eV": {"Ir": -2.27}, "other_relaxed_structures": [{"binding": "1 of its O is bonded to 1 Ir of the surface. It donates 1 hydrogen bond.", "closest_bonds": ["adsorbate O (which had bonds to 1 C) to surface Ir, 2.14 Å"], "energy_from_the_same_zero_eV": -1.13}, {"binding": "No atom of it is within bonding distance of the surface. It donates 1 hydrogen bond.", "energy_from_the_same_zero_eV": -0.63}], "structure": {"about": "In Å, from the slab's nearest atom, with z along the outward normal.", "cell_ang": [[10.844, 0.0, 0.0], [-5.422, 9.391, 0.0], [0.0, 0.0, 29.0]], "adsorbate": ["O -1.11 2.06 0.09", "C -1.15 0.46 0.45", "O -2.30 -0.01 -0.01", "C -1.16 0.49 2.00", "F -0.04 1.02 2.48", "F -2.20 1.23 2.44", "F -1.29 -0.74 2.48", "H -1.94 2.44 0.44"], "nearest_atoms_of_the_slab": ["O 0.00 0.00 0.00", "Ir -2.50 -0.09 -2.01", "Ir -1.14 2.29 -2.02", "Ir 0.22 -0.10 -2.01", "Ir -3.85 2.31 -2.01", "Ir -2.51 4.58 -1.99", "O -2.52 -3.21 -0.75", "O -5.22 1.46 -0.75", "Ir -1.10 -2.47 -2.01", "Ir 1.60 2.28 -2.07", "Ir -3.93 -2.41 -1.98", "Ir -5.23 -0.15 -1.98", "Ir 0.22 4.58 -2.05"]}}, "orbital_levels_from_the_vacuum_eV": {"about": "An empty level within 1.2 eV of the vacuum is left out.", "r²SCAN+rVV10": {"free_adsorbate": {"highest_filled": -7.88, "lowest_empty": -2.14}}}, "runs_below": "They are those on the slab with its adsorbate, and any that ran out of memory. The references' had like inputs, and are left out with their warnings. The first steps were stopped after six on purpose, which the DFT code can call a failure.", "run_times": ["relaxations with a learned potential, and not DFT (76 atoms): 48 s on one shared H100.", "search for poses with the learned potential PET-MAD-S 1.6.0 and D3 (76 atoms): 974 s on 16 vCPUs (AMD EPYC).", "r²SCAN+rVV10 first steps from several poses in the DFT code, 4 runs (76 atoms): 212 to 1,768 s each on 8 vCPUs (AMD EPYC, Intel Xeon).", "r²SCAN+rVV10 relaxation, 6 runs (76 atoms): 200 to 589 s each on 8 vCPUs (AMD EPYC, Intel Xeon).", "r²SCAN+rVV10 single point, 5 runs (76 atoms): 332 to 729 s each on 8 vCPUs (AMD EPYC).", "rev-vdW-DF2 relaxation, 2 runs (76 atoms): 100 to 773 s each on 8 vCPUs (AMD EPYC, Intel Xeon).", "rev-vdW-DF2 single point, 2 runs (76 atoms): 108 to 181 s each on 8 vCPUs (AMD EPYC, Intel Xeon).", "vdW-DF2 relaxation, 2 runs (76 atoms): 355 to 888 s each on 8 vCPUs (AMD EPYC, Intel Xeon).", "vdW-DF2 single point, 2 runs (76 atoms): 213 to 231 s each on 16 vCPUs (Intel Xeon)."]}